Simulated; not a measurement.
{"formula": "Os", "space_group": "P6_3/mmc", "property": "sound speeds, the Debye temperature, and rough estimates of the thermal conductivity", "method": {"name": "Christoffel's equation for sound, starting from the crystal as relaxed in BLYP", "program": "dft", "run_in": "BLYP", "by_quantity": ["Debye temperature, longitudinal speed of sound, transverse speed of sound: BLYP, from the elastic constants"], "in_general": "The elastic constants, from strained cells in the ground state's own method, give the speeds and the Debye temperature. Cahill's model gives the conductivity of a glass, and Slack's formula a rough one for the crystal, with no scattering calculated and the anharmonicity guessed from Poisson's ratio. In our test on 51 measured crystals, with r²SCAN's elastic constants, Slack's was typically off by a factor of 2.6, either way. The ground state's own program gives the stresses. Our own scripts fit the elastic constants to them, and apply the published formulas."}, "structure": {"cell": {"a": 2.796, "c": 4.401}, "sites": [["Os", "2c", "1/3", "2/3", 0.25]], "relaxed_in": "BLYP", "starting_structure": "a measured one from the Crystallography Open Database"}, "values": {"longitudinal_sound_speed_of_a_polycrystal_in_km/s": 5.5, "shear_sound_speed_of_a_polycrystal_in_km/s": 3.22, "Debye_mean_of_the_sound_speeds_in_km/s": 3.57, "highest_sound_speed_in_any_direction_in_km/s": 5.76, "lowest_sound_speed_in_any_direction_in_km/s": 3.19, "acoustic_impedance_of_a_polycrystal_in_MRayl": 116.5, "Debye_temperature_from_the_elastic_constants_in_K": 432, "least_lattice_thermal_conductivity_at_300_K_by_Cahill's_model_in_W/(m_K)": 0.97, "lattice_thermal_conductivity_at_300_K_by_Slack's_formula_in_W/(m_K)": null}, "notes_on_the_results": {"notes": ["Sound, from the elastic constants by the DFT code's BLYP: in a polycrystal 5.50 km/s lengthwise and 3.22 in shear, from a bulk modulus of 347 GPa, a shear modulus of 220 GPa and a density of 21.20 g/cm³. Its acoustic impedance is 116.5 MRayl.", "The three waves' speeds in km/s are 5.42, 3.19 and 3.19 along a; 5.76, 3.19 and 3.19 along c. Over all directions they range from 3.19 to 5.76.", "Debye temperature: 432 K, from a mean speed of 3.57 km/s, which is over the single crystal's directions and weights the slowest waves most.", "Cahill's model gives 0.97 W/(m K) at 300 K for the conductivity that its lattice would have as a glass, which is roughly the least that it could have.", "In BLYP it is a metal, whose electrons carry and scatter heat, so Slack's estimate is left out."]}, "run_times": {"this_calculation": ["BLYP relaxation in a fixed cell for the elastic constants, 2 runs (2 atoms, 15,979 k-points, 1 step): 6 to 7 s each on 4 vCPUs (Intel Xeon).", "BLYP relaxation in a fixed cell for the elastic constants, 2 runs (2 atoms, 15,979 k-points): 17 s (4 steps) and 37 s (3 steps) on 16 vCPUs.", "Together these used 15 vCPU-minutes."]}}